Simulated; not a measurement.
{"formula": "C17H14O2", "space_group": "Cc", "property": "refractive index and optical absorption", "method": {"name": "r²SCAN+rVV10 by independent particles, moved to HSE06's gap, without excitons, local fields, phonons or spin–orbit coupling", "program": "dft", "known_error": "In our tests on three crystals of molecules or rare-gas atoms the refractive index was 6 to 9% too high, partly because their relaxed cells are denser than the measured ones."}, "notes": ["Local fields, which are strong in a molecule or a molecular ion, would lower the index most along its bonds, and can halve the birefringence, though they hardly changed a carbonate's.", "The onsets rest on HSE06's gap, which is too narrow in such crystals, and leave out excitons, which lower a real edge and so take back much of that error, or reverse it. In our two tests, that gap lay 0.3 and 0.4 eV above the measured edge of absorption.", "Coordinates of k are in the reciprocal axes of the conventional cell.", "The remaining notes are on the crystal's structure and ground state.", "In a crystal of molecules, the gap in r²SCAN+rVV10 was typically 35 to 45% narrower than by G₀W₀ in our tests."], "structure": {"cell": {"a": 29.754, "b": 5.649, "c": 7.197, "beta": 92.69}, "sites": [["C", "4a", 0, 0.0042, 0], ["C", "4a", 0.0341, 0.1836, 0.9886], ["C", "4a", 0.0777, 0.1444, 0.0573], ["C", "4a", 0.1099, 0.3305, 0.0565], ["C", "4a", 0.157, 0.2896, 0.126], ["C", "4a", 0.1707, 0.0832, 0.2198], ["C", "4a", 0.1888, 0.4655, 0.094], ["C", "4a", 0.2154, 0.0542, 0.2812], ["C", "4a", 0.2334, 0.4351, 0.1535], ["C", "4a", 0.2468, 0.2298, 0.2476], ["C", "4a", 0.3389, 0.3109, 0.9334], ["C", "4a", 0.3447, 0.0918, 0.0195], ["C", "4a", 0.3759, 0.4537, 0.9055], ["C", "4a", 0.3877, 0.0153, 0.0749], ["C", "4a", 0.4195, 0.3806, 0.9639], ["C", "4a", 0.4248, 0.1566, 0.0467], ["C", "4a", 0.4567, 0.4577, 0.4439], ["H", "4a", 0.011, 0.1614, 0.5633], ["H", "4a", 0.0512, 0.4901, 0.928], ["H", "4a", 0.0863, 0.03, 0.6092], ["H", "4a", 0.1467, 0.055, 0.7473], ["H", "4a", 0.1779, 0.3757, 0.5206], ["H", "4a", 0.2254, 0.1053, 0.8561], ["H", "4a", 0.2577, 0.4278, 0.6258], ["H", "4a", 0.2817, 0.2068, 0.2941], ["H", "4a", 0.3054, 0.3707, 0.8893], ["H", "4a", 0.3158, -0.019, 0.0448], ["H", "4a", 0.3716, 0.3752, 0.3385], ["H", "4a", 0.3923, 0.155, 0.6421], ["H", "4a", 0.4482, 0.2869, 0.3829], ["H", "4a", 0.458, 0.0934, 0.0906], ["O", "4a", 0.0223, 0.3902, 0.9137], ["O", "4a", 0.0993, 0.4668, 0.4939]], "relaxed_in": "r²SCAN+rVV10", "starting_structure": "a measured one from the Crystallography Open Database"}, "values": {"refractive_index_at_long_wavelengths": 1.98, "electronic_permittivity": 3.91, "refractive_index_at_589_nm": 2.21, "refractive_index_at_589_nm_by_polarisation": {"at 7° from c": 1.63, "along b": 2.04, "nearly perpendicular to the bc plane": 2.79}, "birefringence_at_long_wavelengths": 0.769, "birefringence_at_589_nm": 1.168, "abbe_number": null, "onset_of_direct_absorption_at_1_per_μm_eV": 2.7, "onset_above_band_gap_eV": 0.01, "onset_of_direct_absorption_at_10_per_μm_eV": 2.93, "direct_absorption_at_589_nm_per_μm": 0, "efficiency_of_an_ideal_solar_cell_0.5_μm_thick_by_direct_absorption_percent": 8.7}, "ground_state": {"method": "r²SCAN+rVV10", "program": "dft", "energy_above_hull_meV_per_atom": 186, "magnetic_order": "none"}, "notes_on_the_results": {"notes": ["Every transition is moved up by 0.60 eV, which makes the least direct gap 2.70 eV, as in HSE06. That is also its band gap, to within 0.02 eV.", "The transition across r²SCAN+rVV10's least direct gap, at a point near k = (1, 0.15, 0), is weak: its Kane energy 2|p|²/m is 0.29 eV, as a mean over polarisations. The first transition at that point whose mean Kane energy is 1 eV or more lies 0.26 eV higher.", "Some polarisation reaches 1 per μm at 2.70 eV, and at 3.03 eV all of them do, a spread of 0.33 eV. The first polarisation lies along b and the last at 8° from c, 90° apart.", "Up to 10 eV, the mean ε₂, smoothed by 0.1 eV, has peaks of 13 at 3.1 eV, 2.0 at 4.3 eV and 3.8 at 6.0 eV.", "The mean index rises by 0.3593 from 656 to 486 nm, for an Abbe number of 3.4, which doesn't count, since the crystal absorbs at or near those wavelengths.", "Sunlight (AM1.5G) offers 4.1 mA/cm² above the band gap of 2.69 eV, of which a film 500 nm thick on a mirror, with no reflection at its front, absorbs 3.9. With only the radiative loss of a perfect absorber with that gap, a film's efficiency would be 8.7%.", "The remaining notes are on the crystal's structure and ground state.", "Its volume ends 6% smaller than in the measured structure from which it began. The calculation leaves out thermal and zero-point expansion."]}, "run_times": {"this_property": ["HSE06 single point with band energies (66 atoms, 25 k-points, bands at 7 k-points): 84 s on 32 vCPUs (Intel Xeon).", "r²SCAN+rVV10 single point with independent-particle optics (66 atoms, 30 k-points, 246 bands, k·p interpolation between the k-points): 64 s on 16 vCPUs (Intel Xeon).", "r²SCAN+rVV10 single point with independent-particle optics (66 atoms, 30 k-points, 1 k-point for the optics, 84 empty bands): 51 s on 16 vCPUs (Intel Xeon).", "Together these used 75 vCPU-minutes."]}}